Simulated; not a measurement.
{"formula": "CsLi2(NH2)3", "space_group": "Cmcm", "property": "relaxed structure and formation energy", "method": {"name": "r²SCAN+rVV10", "program": "dft", "known_error": "On molecular and organic crystals with hydrogen in our tests, none with a Hubbard U, it put 14 formation energies 0.1 eV per atom below their measured enthalpies, and made volumes 5% too small, on average. Its competing phases and elements may have used any of our builds. Put on one zero, their energies agreed within 0.13 meV per atom in nine of ten, but about one magnetic run in fifty ended in another state."}, "notes": ["The hull is built from a list of measured and predicted phases of these elements, in the same method. Most of those were relaxed by a learned potential and then loosely by DFT, which in a few left the potential's cell as it was.", "The formation energy leaves out zero-point energy, which matters with so much hydrogen, and in our tests those of compounds rich in N–H bonds lay 0.06 to 0.19 eV per atom below their measured enthalpies.", "A label such as N1 counts that element's sites, in the structure's order.", "The formation energy is relative to bcc Cs, bcc Li, N₂ molecules and H₂ molecules.", "The gap in r²SCAN+rVV10 is typically 20 to 30% too narrow, by our tests."], "caution": "Some of these results are doubtful; see the notes after them.", "values": {"formation_energy_eV_per_atom": -0.558, "energy_above_hull_meV_per_atom": 0, "cohesive_energy_eV_per_atom": 3.26, "band_gap_eV": 2.78, "gap_is_direct": true, "least_direct_gap_eV": 2.78, "density_g_per_cm3": 2.55, "volume_Å3_per_atom": 10.59, "magnetic_order": "none", "dimensions_of_bonding": 1, "is_polar": false, "nearest_neighbours_Å": {"N–H": 1.02, "Li–N": 2.05, "Cs–N": 3.2}, "neighbours": {"Cs": "10 N at 3.20 to 3.86 Å [1 more N at 4.30 Å]", "Li": "4 N (2 at 2.05 and 2 at 2.11 Å) [LiN₄ tetrahedron, angles 100 to 118°]", "N1": "2 H at 1.02 Å (101° apart), 4 Li at 2.11 Å and 2 Cs at 3.45 Å", "N2": "2 H at 1.02 Å (102° apart), 2 Li at 2.05 Å (Li–N–Li 82°) and 4 Cs (1 at 3.20, 2 at 3.52 and 1 at 3.86 Å)", "H1 and H3": "1 N at 1.02 Å, facing 1 N at 2.94 to 2.95 Å (N–H···N 153 to 155°, beyond van der Waals contact)", "H2": "1 N at 1.02 Å, facing 1 N at 3.00 Å (N–H···N 149°, beyond van der Waals contact)"}, "shortest_distances_of_other_pairs_Å": {"Li–Li": 2.48, "Cs–Li": 3.72}, "lowest_mixture_of_other_formulas": [{"formula": "CsLi(NH2)2", "space_group": "P6_222", "share_of_atoms": 0.667, "formation_energy_eV_per_atom": -0.544, "structure_is_from": "the Materials Project"}, {"formula": "LiNH2", "space_group": "I-4", "share_of_atoms": 0.333, "formation_energy_eV_per_atom": -0.587, "structure_is_from": "the Materials Project"}], "energy_above_that_mixture_meV_per_atom": 0}, "measured": ["Measured at an unlisted temperature: a = 8.726 Å, b = 11.151 Å and c = 5.445 Å (Jacobs et al., Zeitschrift für anorganische und allgemeine Chemie 555, 43, 1987; COD 1538562). The relaxed volume is 4.0% smaller. In the measured cell, the relaxed fractional coordinates put every atom but H within 0.06 Å of its measured place, and every H within 0.31 Å. A measured place of H is often rough, above all where it was found with X-rays, which hardly see H and put it too near the atom that it is bonded to.", "Measured: volume 11.04 Å³/atom (diffraction)."], "structure": {"cell": {"a": 8.626, "b": 10.992, "c": 5.362}, "sites": [["Cs", "4c", 0, 0.2052, 0.25], ["Li", "8e", 0.3561, 0, 0], ["N", "4c", 0, 0.5966, 0.25], ["N", "8g", 0.2268, 0.9027, 0.25], ["H", "8g", 0.0913, 0.6559, 0.25], ["H", "8g", 0.1181, 0.9397, 0.25], ["H", "8g", 0.2026, 0.812, 0.25]], "relaxed_in": "r²SCAN+rVV10", "before_relaxation": {"source": "a measured one from the Crystallography Open Database", "space_group": "Cmcm", "cell": {"a": 8.726, "b": 11.151, "c": 5.445}, "sites": [["Cs", "4c", 0, 0.1999, 0.25], ["Li", "8e", 0.3548, 0, 0], ["N", "4c", 0, 0.5979, 0.25], ["N", "8g", 0.2269, 0.9045, 0.25], ["H", "8g", 0.07, 0.634, 0.25], ["H", "8g", 0.135, 0.931, 0.25], ["H", "8g", 0.22, 0.83, 0.25]]}}, "notes_on_the_results": {"notes": ["DFT reaches this structure both by itself and after a learned potential has taken the relaxation's first steps. No distortion of lower symmetry was looked for, except any that an order of spins or orbitals brings, so the crystal may be unstable against one.", "Through its 4 N, Li shares edges with 3 Li, and corners with 2 Li (Li–N–Li 120°). That count leaves out Cs.", "The strongest bonds, judged by their lengths, form chains, and the shortest contact between those is H–H at 1.97 Å. Between atoms other than H it is Cs–N at 3.52 Å.", "Learned potentials relaxed some other structures of this formula and put them higher, and DFT didn't calculate them, so one may still be lower.", "The relaxed crystal is itself among the listed phases, and the Materials Project or the COD lists a sample in its space group.", "No moments survive from a start with parallel spins.", "The band gap is direct, at Γ."]}, "run_times": {"relaxation_and_ground_state": ["r²SCAN+rVV10 single point, 3 runs (24 atoms): from 5 s to 7 s (both of those: 48 k-points, spin-polarised) on 16 vCPUs (AMD EPYC), summing to 17 s.", "r²SCAN+rVV10 relaxation, 2 runs (24 atoms): 5 s (24 k-points, 7 steps) and 8 s (48 k-points, 8 steps) on 16 vCPUs (AMD EPYC).", "r²SCAN+rVV10 single point with band energies (24 atoms, 48 k-points, bands at 67 k-points): 8 s on 16 vCPUs (AMD EPYC).", "r²SCAN+rVV10 single point with band energies (24 atoms, 48 k-points, bands at 4 k-points): 10 s on 4 vCPUs (AMD EPYC).", "Together these used 11 vCPU-minutes."]}}